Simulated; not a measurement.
{"formula": "Tl2DyBiSe4", "space_group": "P2/m", "property": "orbital make-up of the electronic states", "method": {"name": "r²SCAN+rVV10, with Löwdin's projections of the states", "program": "our DFT code", "known_error": "In our tests on 61 crystals, our DFT code and VASP agreed within 0.05 eV on a centre and 1 point on a share nine times in ten, but another choice of orbitals often changes a share by 10 to 60% of itself, and typically moves a centre by 0.1 eV, or by 0.3 for an early metal's d and 0.7 for a metal's p."}, "notes": ["Our DFT code projects the states on free atoms' orbitals, made orthogonal by Löwdin's method, and our own script averages over energy, so counts and shares are approximate.", "A shell's centre is the mean energy of the middle 80% of its filled states, over all its element's atoms, and its marks are the means around their 10% and 90% points. Its count includes its share of the bonds, so a formally empty shell has one too.", "Energies are from the valence-band top, and states are counted down to −17 eV. A shell may have gaps between its marks, so its centre is a mean and needn't be a level. Weight in a distant band can pull a mark far out, and the centre too.", "The shares of the highest filled and the lowest empty state are means over any states that are degenerate with them. Those within 0.3 eV can differ, since a flatter band nearby can outweigh that state.", "The rest of the states lies in shells that aren't named, such as most elements' outer s, or in no orbital, as between the atoms. Most metals' empty p shells aren't projected on, so their neighbours' counts and shares take in part of that weight.", "The d shell of Dy is wide enough to take in part of the neighbours' states, so its weight in the filled states can be too high.", "These states are calculated without spin–orbit coupling, which would split Bi 6p, Se 4p and Tl 6p, and could mix or swap the make-up of the band edges.", "The remaining notes are on the crystal's structure and ground state.", "Dy is calculated as trivalent, with its 4f electrons held in the core, so their moment and levels are left out. Its PAW file is pslibrary's, regenerated with an added f projector that was set by agreement with VASP.", "The ground state leaves out spin–orbit coupling, which may narrow or close its gap.", "Without spin–orbit coupling, the gap in r²SCAN+rVV10 of a compound of Pb, Bi or Po can be far wider than the real one, as it is in PbTe and Bi₂Te₃."], "caution": "The crystal's structure or ground state is in some doubt; see the notes after the results.", "values": {"filled_shells": {"Tl 6s": {"electrons_per_atom": 1.9, "centre_eV": -4.88, "lower_mark_eV": -6.2, "upper_mark_eV": -1.2}, "Tl 6p": {"electrons_per_atom": 1.0, "centre_eV": null, "lower_mark_eV": null, "upper_mark_eV": -1.7}, "Dy 5d": {"electrons_per_atom": 1.8, "centre_eV": null, "lower_mark_eV": null, "upper_mark_eV": -1.3}, "Bi 6s": {"electrons_per_atom": 2.0, "centre_eV": -10.62, "lower_mark_eV": -13.9, "upper_mark_eV": -3.8}, "Bi 6p": {"electrons_per_atom": 2.3, "centre_eV": null, "lower_mark_eV": null, "upper_mark_eV": -2.5}, "Se 4p": {"electrons_per_atom": 4.6, "centre_eV": -2.56, "lower_mark_eV": -4.9, "upper_mark_eV": -1.2}}, "shares_within_0.3_eV_of_the_valence_band_top_percent": {"Se 4p": 71, "Tl 6s": 21, "Bi 6p": 2, "Dy 5d": 2, "Tl 6p": 1, "the rest": 3}, "shares_within_0.3_eV_of_the_conduction_band_bottom_percent": {"Tl 6p": 49, "Bi 6p": 25, "Se 4p": 8, "Dy 5d": 1, "Tl 6s": 1, "the rest": 16}, "shares_of_the_highest_filled_state_percent": {"Se 4p": 75, "Tl 6s": 21, "Bi 6p": 2, "the rest": 2}, "shares_of_the_lowest_empty_state_percent": {"Tl 6p": 52, "Bi 6p": 25, "Se 4p": 6, "the rest": 17}}, "structure": {"cell": {"a": 7.283, "b": 4.18, "c": 7.993, "beta": 107.53}, "sites": [["Tl", "1a", 0, 0, 0], ["Tl", "1e", 0.5, 0.5, 0], ["Dy", "1f", 0, 0.5, 0.5], ["Bi", "1g", 0.5, 0, 0.5], ["Se", "2m", 0.2292, 0, 0.7084], ["Se", "2n", 0.2545, 0.5, 0.2864]], "relaxed_in": "r²SCAN+rVV10", "starting_structure": "a calculated one from the Alexandria database"}, "ground_state": {"method": "r²SCAN+rVV10", "program": "our DFT code", "energy_above_hull_meV_per_atom": 3, "magnetic_order_without_4f_moments": "none"}, "notes_on_the_results": {"notes": ["Part of Tl 6p lies far down, among the s bands, which pull its lower mark down to −13.1 eV, and can pull its centre too, which comes out at −4.84 eV, so neither is given as a value.", "Part of Dy 5d lies far down, among the s bands, which pull its lower mark down to −12.1 eV, and can pull its centre too, which comes out at −3.65 eV, so neither is given as a value.", "Part of Bi 6p lies far down, among the s bands, which pull its lower mark down to −11.1 eV, and can pull its centre too, which comes out at −4.33 eV, so neither is given as a value.", "The remaining notes are on the crystal's structure and ground state.", "A further run in VASP shows that spin–orbit coupling may open, close or invert a gap in the ground state."]}, "run_times": {"this_property": ["Our DFT code, r²SCAN+rVV10 single point with density of states (8 atoms, 96 k-points, 832-point k-mesh for the density of states): 16 s on 16 vCPUs (AMD EPYC)."]}}